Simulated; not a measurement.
{"formula": "TmP5", "space_group": "P2_1/m", "property": "large polarons", "method": {"name": "r²SCAN, by Fröhlich's model and Feynman's solution of it, from the band masses, the Born charges and the vibrations at Γ", "program": "our DFT code", "known_error": "In our tests on six simple semiconductors and halides, the electrons' coupling lay within 20% of the value that follows from measurements in five (listed by Devreese, arXiv:cond-mat/0004497) and was half of it in CuCl (whose measured phonon we took from memory), and holes, edges of d or f bands and compounds of Pb, Bi or Po weren't tested; none of those tests used our PAW files with 4f in the core."}, "notes": ["With 4f held in the core, the band edges are those of the other electrons, and the real crystal may have a 4f level between them.", "Masses are in electron masses, at the polar phonons' energy from each band edge, and α is the Fröhlich coupling. The model leaves out short-range forces, which can trap a carrier whatever its α.", "Here k is in the reciprocal vectors of the cell that is given.", "The remaining notes are on the crystal's structure and ground state.", "Tm is calculated as trivalent, with its 4f electrons held in the core, so their moment and levels are left out. Its PAW file is pslibrary's, regenerated with an added f projector that was set by agreement with VASP.", "Tm's empty 4f level may really lie below the conduction band, and narrow the gap."], "caution": "Some of these results are doubtful; see the notes after them.", "structure": {"cell": {"a": 4.926, "b": 9.335, "c": 5.314, "beta": 102.45}, "sites": [["Tm", "2e", 0.0014, 0.25, 0.3474], ["P", "2e", 0.275, 0.25, 0.8916], ["P", "4f", 0.285, 0.5286, 0.4041], ["P", "4f", 0.3841, 0.5929, 0.0437]], "relaxed_in": "r²SCAN", "starting_structure": "a calculated one from the Materials Project"}, "values": {"electron_frohlich_coupling": 0.202, "electron_polaron_binding_meV": 4.9, "electron_polaron_mass_m_e": 0.49, "hole_frohlich_coupling": 0.23, "hole_polaron_binding_meV": 5.5, "hole_polaron_mass_m_e": 0.67, "mean_longitudinal_polar_phonon_meV": 24}, "ground_state": {"method": "r²SCAN", "program": "our DFT code", "energy_above_hull_meV_per_atom": 0, "magnetic_order_without_4f_moments": "none"}, "notes_on_the_results": {"notes": ["ε∞ is 11.77 and ε₀ is 13.7, and 1/ε∞ − 1/ε₀, as a mean over directions, is 0.0119. The longitudinal polar modes that screen most lie between 16 and 53 meV. One mean stands for them only roughly.", "Electrons, at a point near k = (0, 0.1, 0.5): the conductivity mass is 0.47, and α uses ⟨√m⟩² = 0.50. Summed over the polar modes, α is 0.20, and with a mean phonon of 24 meV the length √(ħ/2mω) is 17.7 Å. The polaron is bound by 4.9 meV, and its mass is 0.49. With the band's anisotropy, the coupling is taken to add to the polaron's mass as α = 0.22 would in a round band. By direction and band, the masses run from about 0.33 to 1.1 or more, so one mass stands for them only roughly.", "Holes, at the zone-boundary point k = (0.5, 0, 0): the conductivity mass is 0.64, and α uses ⟨√m⟩² = 0.66. Summed over the polar modes, α is 0.23, and with a mean phonon of 24 meV the length √(ħ/2mω) is 15.5 Å. The polaron is bound by 5.5 meV, and its mass is 0.67.", "With so narrow a calculated gap, ε∞ and a light band's mass can be far off, and the polarons' values with them.", "The remaining notes are on the crystal's structure and ground state.", "In r²SCAN, a gap as narrow as this crystal's is often half the real one, or less."]}, "run_times": {"this_property": ["Our DFT code, r²SCAN DFPT Γ-point phonons, permittivity and Born charges with their ground state (12 atoms, 108 k-points, 192-point k-mesh for the field's response in a reduced basis, 1,320-point k-mesh for the sum of the electric susceptibility): 6.4 min on 16 vCPUs (Intel Xeon).", "Our DFT code, r²SCAN single point with band energies, 2 runs (12 atoms, 108 k-points): 7 s (bands at 105 k-points) and 13 s (bands at 197 k-points) on 16 vCPUs (Intel Xeon).", "Our DFT code, r²SCAN single point with band energies (12 atoms, 108 k-points, bands at 1 k-point): 18 s on 4 vCPUs (Intel Xeon).", "Together these used 1.8 vCPU-hours."]}}